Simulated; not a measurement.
{"material": "amorphous W₅₆Co₃₉Si₅", "nominal_atomic_percent": {"Co": 39.0, "Si": 5.0, "W": 56.0}, "how_its_cells_were_made": "The learned potential PET-OMat-S 1.0 cooled 6 melts of about 100 atoms (starting temperature 2600 to 3100 K) at 29 to 34 K/ps, with its pressure corrected to DFT's, to 45% of their starting temperature, and then to 300 K in a few ps. VASP, in r²SCAN at one k-point, with collinear spin from a ferromagnetic start, then relaxed each glass's atoms and volume at 0 K. So fast a quench leaves more disorder than a real glass has, and the composition may really crystallise or unmix.", "cell": "Number 4 of 6. One cell's values scatter about the glass's.", "atoms_in_the_cell": {"Co": 40, "Si": 5, "W": 57}, "structure": {"method": "A learned potential's quench, relaxed in r²SCAN by VASP.", "cubic_cell_side_angstrom": 11.192, "positions_angstrom": {"Co": [[1.93, 10.5, 2.84], [4.3, 10.68, 3.21], [0.38, 0.21, 4.66], [5.51, 3.42, 9.83], [4.2, 4.83, 0.38], [7.39, 10.17, 10.36], [10.27, 7.91, 3.82], [10.81, 0.31, 9.21], [0.05, 6.37, 8.92], [10.28, 2.66, 8.5], [2.56, 3.15, 1.51], [7.38, 1.6, 1.88], [8.43, 1.05, 8.49], [3.02, 2.76, 10.25], [7.68, 3.37, 0.22], [9.05, 5.36, 1.18], [9.34, 1.83, 10.59], [6.32, 5.9, 8.66], [9.21, 7.44, 7.81], [6.13, 1.7, 7.87], [3.88, 3.48, 5.41], [1.42, 6.83, 4.37], [4.28, 4.15, 2.93], [0.31, 4.02, 1.51], [5.74, 3.94, 7.34], [5.72, 2.17, 3.47], [10.46, 10.08, 2.98], [3.65, 5.86, 4.37], [7.57, 5.52, 6.65], [6.99, 8.12, 9.27], [2.79, 10.64, 5.09], [4.88, 7.09, 10.52], [10.97, 5.42, 5.33], [4.6, 1.04, 9.8], [6.58, 0.04, 3.7], [9.81, 0.73, 1.4], [2.23, 6.61, 8.14], [0.41, 3.37, 6.57], [2.31, 8.88, 8.68], [1.36, 1.67, 8.22]], "Si": [[0.98, 9.13, 4.57], [9.47, 10.59, 10.79], [1.96, 4.62, 11.06], [5.83, 8.96, 2.89], [9.08, 6.97, 5.53]], "W": [[2.0, 1.7, 5.77], [5.04, 2.58, 0.96], [10.32, 1.02, 6.67], [1.73, 4.0, 3.91], [4.67, 8.04, 8.17], [3.61, 8.92, 1.21], [7.84, 3.72, 8.84], [1.03, 8.23, 1.98], [8.58, 4.86, 4.14], [0.3, 7.54, 6.69], [6.91, 1.31, 10.41], [3.69, 2.62, 7.84], [5.23, 9.47, 5.48], [9.72, 8.22, 0.92], [5.05, 0.99, 5.62], [6.21, 10.45, 8.15], [7.62, 0.0, 6.1], [3.62, 11.01, 7.54], [5.61, 11.05, 1.15], [1.21, 4.15, 8.76], [0.7, 1.57, 2.56], [6.69, 5.5, 11.05], [10.48, 2.96, 4.45], [8.06, 10.2, 1.82], [3.44, 8.24, 3.7], [3.03, 0.66, 0.92], [9.33, 3.01, 2.06], [9.85, 4.96, 7.43], [0.69, 2.13, 10.9], [2.52, 7.23, 10.57], [6.75, 4.35, 2.34], [0.05, 8.82, 9.86], [6.25, 6.74, 4.44], [4.61, 9.76, 10.16], [0.94, 10.34, 7.09], [5.03, 6.59, 1.98], [2.38, 5.91, 2.03], [9.03, 0.75, 3.87], [9.87, 9.58, 5.86], [0.58, 10.6, 0.68], [2.13, 5.18, 6.28], [3.34, 1.74, 3.42], [7.85, 7.12, 2.44], [9.04, 9.82, 8.33], [2.83, 8.29, 6.26], [0.13, 6.34, 0.26], [10.07, 4.22, 10.43], [8.83, 6.65, 10.01], [3.92, 5.14, 9.04], [2.09, 11.04, 9.76], [7.1, 8.16, 6.74], [7.92, 9.12, 4.29], [10.79, 5.82, 2.91], [8.23, 2.71, 6.32], [6.22, 4.04, 4.98], [4.81, 6.06, 6.51], [6.54, 8.37, 0.47]]}}, "density": {"method": "The volume that VASP's r²SCAN gave after the learned potential's quench.", "known_error": "Against 31 measured amorphous metals it was 3% high on average, and its root-mean-square error in a change was 9%.", "g_per_cm3": 15.4}}